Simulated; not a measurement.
{"material": "Fm-3m ThGe(100) on C2/m TaAs₂(10-1)", "family": "joints between two conductors", "design": {"substrate": "TaAs2", "film": "ThGe", "fit": 1}, "method": "One abrupt interface between two stoichiometric slabs in vacuum, at 0 K, with the film strained to the substrate. Indices are on the axes of each space group's standard setting. Each crystal was relaxed beforehand in r²SCAN+rVV10 in VASP. The learned potential PET-MAD ranked its faces and endings, and with D3 chose the arrangement, and but for magnetic metals and some other magnets set the film's thinning and inner displacements and each slab's far face, which DFT holds as they are. r²SCAN+rVV10 in our DFT code (PAW, 480 eV, dipole correction) relaxed up to 6 Å on each side of the interface, and the same atoms of each slab alone, for up to three pairs of endings. The values are those of the pair with the highest work of separation less the cost of its two cuts, which is the potential's less what the bare slabs gain in DFT.", "check_against_measurements": {"summary": "The works were compared with published values for 30 pairs. The 6 pairs of solid elements, whose values rest on estimated surface energies, were 0.27 J/m² off (root mean square), but the 24 of a metal on a carbide, nitride or boride, mostly measured as liquid drops and then raised by 28% (the median by which the solid metals' calculated surface energies exceed their liquids' measured surface tensions), were 1.3 J/m² too high on average, and their differences hardly beat predicting none (1.15 against 1.26 J/m²). The work functions of 41 faces, nearly all of elements, were 0.31 eV off, and 0.11 eV too low on average. Works between other compounds, and the distance, are unchecked. About a fifth of the library was added after this comparison: most of its magnets, ordered alloys and semimetals, every crystal of over 24 atoms, and those with Pr, Nd or a noble gas.", "properties": {"work of separation": {"bar": "missed, with an error in a change of 1.18 J/m², against a bar of 0.45 and 1.44 for predicting no change", "least_change_taken_as_resolved": "1.45 J/m²"}, "contact potential": {"bar": "missed, with an error in a change of 0.41 eV, against a bar of 0.30 and 0.82 for predicting no change", "least_change_taken_as_resolved": "0.45 eV"}}}, "warnings": ["Nothing tests how far the two crystals would react in time, or whether this interface could be grown. Other faces, endings or oxygen contents can give very different values."], "caution": "Some of these results are doubtful; see the notes after them.", "substrate": {"formula": "TaAs2", "space_group": "C2/m", "lattice_lengths_A": [9.348, 3.406, 7.78], "face": "(10-1)", "cells_in_the_ending": 1, "outer_planes_before_relaxing": "As, As at 0.6 Å, Ta at 1.2 Å, Ta at 1.7 Å", "on_the_relaxed_bare_face": "each element's outermost atom lies at a depth of 0.0 Å for As and 1.2 Å for Ta", "bare_work_function_eV": 5.04}, "film": {"formula": "ThGe", "space_group": "Fm-3m", "lattice_lengths_A": [6.074, 6.074, 6.074], "face": "(100)", "cells_in_the_ending": 1, "outer_planes_before_relaxing": "ThGe, ThGe at 3.0 Å", "on_the_relaxed_bare_face": "each element's outermost atom lies at a depth of 0.0 Å for Ge and 0.1 Å for Th", "note": "The lattice lengths are the unstrained crystal's, and the bare levels the strained film's.", "bare_work_function_eV": 3.88}, "fit": "8 cells of ThGe(100) on 5 of TaAs₂(10-1), with [011] along [101], in 148.2 Å² and 184 atoms; the film is strained by +1.3% and −0.9% in the plane and +0.2% along its normal", "values": {"work_of_separation_J_per_m2": 1.47, "shortest_distance_across_A": 2.39, "contact_potential_eV": -1.16}, "standard_errors": {"contact_potential_eV": 0.08}, "definitions": {"work_of_separation_J_per_m2": "The energy to part the interface into two relaxed slabs, with the film still strained.", "shortest_distance_across_A": "The shortest distance between an atom of the substrate and one of the film.", "contact_potential_eV": "The film's work function less the substrate's, on the bare faces that join.", "standard_errors": "Rough allowances for tied endings, a field in a slab, charge in r²SCAN's bands or a semimetal's gap on the k-mesh. They aren't statistical, and leave out the method's own error."}, "search": ["the learned potential PET-MAD, with D3's dispersion, relaxed 32 placings, and has a work of separation of 1.68 J/m² for this one", "TaAs₂ ends, before relaxing and in one cell of its face, in As, As at 0.6 Å, Ta at 1.2 Å, Ta at 1.7 Å", "ThGe ends, before relaxing and in one cell of its face, in ThGe, ThGe at 3.0 Å"], "other_endings": [], "bonding": "shortest distance across 2.39 Å (Ge–As, the film's atom first); contacts within 1.17 times their covalent radii and 0.7 Å of both atoms' shortest: Ge–As 5.4 per nm² at 2.39–2.78 Å, Th–As 6.7 per nm² at 2.94–3.16 Å, Th–Ta 4.0 per nm² at 3.34–3.85 Å", "structure": {"cell_A": [[0.0, 8.699, 0.0], [-17.031, 0.0, 0.0], [0.0, 0.0, 38.4]], "symbols": "As As Ta Ta As As As As Ta Ta As As As As Ta Ta As As As As Ta Ta As As As As Ta Ta As As As As Ta Ta As As As As Ta Ta As As As As Ta Ta As As As As Ta Ta As As As As Ta Ta As As As As Ta Ta As As As As Ta Ta As As As As Ta Ta As As As As Ta Ta As As As As Ta Ta As As As As Ta Ta As As As As Ta Ta As As As As Ta Ta As As As As Ta Ta As As As As Ta Ta As As Th Ge Th Ge Th Ge Th Ge Th Ge Th Ge Th Ge Th Ge Th Ge Th Ge Th Ge Th Ge Th Ge Th Ge Th Ge Th Ge Th Ge Th Ge Th Ge Th Ge Th Ge Th Ge Th Ge Th Ge Th Ge Th Ge Th Ge Th Ge Th Ge Th Ge Th Ge Th Ge", "substrate_atoms": 120, "positions_from_the_learned_potential_A": [[-10.22, 8.26, 6.79], [-10.22, 3.19, 7.26], [-11.93, 1.33, 7.96], [-11.92, 7.11, 8.51], [-10.22, 5.06, 8.83], [-10.22, 0.09, 9.7], [-11.92, 2.55, 10.32], [-11.92, 6.25, 10.99], [-10.22, 4.28, 11.48], [-13.62, 1.33, 12.07], [-11.92, 8.06, 12.6], [-11.92, 3.06, 13.25], [-10.22, 5.5, 13.96], [-10.22, 0.5, 14.6], [-11.92, 7.23, 15.14], [-11.92, 4.28, 15.72], [-10.22, 2.32, 16.18], [-10.22, 6.0, 16.88], [-11.93, 8.44, 17.49], [-11.92, 3.44, 18.35], [-10.22, 1.44, 18.64], [-13.62, 7.21, 19.26], [-11.93, 5.34, 19.91], [-11.9, 0.3, 20.39], [-6.81, 8.26, 6.79], [-6.82, 3.19, 7.26], [-8.52, 1.33, 7.96], [-8.52, 7.11, 8.51], [-6.81, 5.06, 8.83], [-6.82, 0.09, 9.7], [-8.52, 2.55, 10.32], [-8.52, 6.25, 10.99], [-6.81, 4.28, 11.48], [-10.22, 1.33, 12.07], [-8.52, 8.06, 12.6], [-8.52, 3.06, 13.25], [-6.81, 5.5, 13.96], [-6.81, 0.5, 14.6], [-8.52, 7.23, 15.14], [-8.51, 4.28, 15.72], [-6.8, 2.33, 16.2], [-6.81, 5.99, 16.9], [-8.52, 8.45, 17.49], [-8.52, 3.44, 18.34], [-6.81, 1.47, 18.68], [-10.23, 7.24, 19.23], [-8.59, 5.37, 19.97], [-8.52, 0.33, 20.39], [-3.41, 8.26, 6.79], [-3.41, 3.19, 7.26], [-5.12, 1.33, 7.96], [-5.11, 7.11, 8.51], [-3.4, 5.06, 8.83], [-3.41, 0.09, 9.7], [-5.11, 2.55, 10.32], [-5.11, 6.25, 10.99], [-3.41, 4.28, 11.48], [-6.81, 1.33, 12.07], [-5.11, 8.06, 12.6], [-5.11, 3.06, 13.25], [-3.41, 5.5, 13.96], [-3.41, 0.5, 14.6], [-5.11, 7.23, 15.14], [-5.11, 4.29, 15.74], [-3.41, 2.33, 16.2], [-3.4, 5.99, 16.9], [-5.11, 8.45, 17.51], [-5.11, 3.48, 18.4], [-3.41, 1.47, 18.68], [-6.84, 7.26, 19.22], [-5.11, 5.5, 20.09], [-5.11, 0.34, 20.39], [-0.0, 8.26, 6.79], [-0.0, 3.19, 7.26], [-1.71, 1.33, 7.96], [-1.71, 7.11, 8.51], [-17.03, 5.06, 8.83], [-0.0, 0.09, 9.7], [-1.7, 2.55, 10.32], [-1.71, 6.25, 10.99], [-0.0, 4.28, 11.48], [-3.41, 1.33, 12.07], [-1.7, 8.06, 12.6], [-1.7, 3.06, 13.25], [0.0, 5.5, 13.96], [-0.0, 0.5, 14.6], [-1.7, 7.23, 15.14], [-1.7, 4.28, 15.73], [-17.02, 2.32, 16.18], [-17.02, 6.0, 16.88], [-1.69, 8.45, 17.49], [-1.7, 3.45, 18.35], [-17.02, 1.44, 18.63], [-3.38, 7.26, 19.22], [-1.62, 5.38, 19.98], [-1.7, 0.33, 20.38], [-13.63, 8.26, 6.79], [-13.63, 3.19, 7.26], [-15.33, 1.33, 7.96], [-15.33, 7.11, 8.51], [-13.62, 5.06, 8.83], [-13.63, 0.09, 9.7], [-15.33, 2.55, 10.32], [-15.33, 6.25, 10.99], [-13.63, 4.28, 11.48], [-17.03, 1.33, 12.07], [-15.33, 8.06, 12.6], [-15.33, 3.06, 13.25], [-13.62, 5.5, 13.96], [-13.62, 0.5, 14.6], [-15.33, 7.23, 15.14], [-15.32, 4.28, 15.72], [-13.62, 2.32, 16.2], [-13.62, 6.01, 16.89], [-15.31, 8.44, 17.49], [-15.33, 3.44, 18.35], [-13.62, 1.43, 18.67], [-17.01, 7.24, 19.23], [-15.31, 5.34, 19.91], [-15.35, 0.3, 20.39], [-0.86, 4.62, 31.44], [-2.98, 2.45, 31.61], [-2.99, 2.45, 28.49], [-0.86, 4.62, 28.51], [-0.88, 4.63, 25.5], [-3.0, 2.47, 25.41], [-3.0, 2.31, 22.42], [-0.96, 4.53, 22.31], [-13.63, 4.62, 31.44], [-15.76, 2.45, 31.61], [-15.76, 2.45, 28.49], [-13.64, 4.62, 28.51], [-13.63, 4.62, 25.51], [-15.78, 2.46, 25.38], [-15.72, 2.49, 22.33], [-13.65, 4.56, 22.48], [-9.37, 4.62, 31.44], [-11.5, 2.45, 31.61], [-11.5, 2.45, 28.49], [-9.38, 4.62, 28.51], [-9.36, 4.63, 25.49], [-11.49, 2.46, 25.38], [-11.57, 2.5, 22.32], [-9.31, 4.54, 22.3], [-5.11, 4.62, 31.44], [-7.24, 2.45, 31.61], [-7.24, 2.45, 28.49], [-5.12, 4.62, 28.51], [-5.12, 4.64, 25.51], [-7.23, 2.47, 25.41], [-7.27, 2.32, 22.42], [-5.13, 4.49, 22.36], [-0.86, 0.27, 31.44], [-2.98, 6.8, 31.61], [-2.99, 6.8, 28.49], [-0.86, 0.28, 28.51], [-0.88, 0.28, 25.59], [-3.0, 6.79, 25.44], [-3.01, 6.73, 22.43], [-0.85, 0.22, 22.68], [-13.63, 0.27, 31.44], [-15.76, 6.8, 31.61], [-15.76, 6.8, 28.49], [-13.64, 0.28, 28.51], [-13.63, 0.27, 25.54], [-15.78, 6.8, 25.47], [-15.75, 6.71, 22.48], [-13.65, 0.22, 22.58], [-9.37, 0.27, 31.44], [-11.5, 6.8, 31.61], [-11.5, 6.8, 28.49], [-9.38, 0.28, 28.51], [-9.35, 0.28, 25.59], [-11.49, 6.79, 25.48], [-11.55, 6.72, 22.48], [-9.41, 0.22, 22.68], [-5.11, 0.27, 31.44], [-7.24, 6.8, 31.61], [-7.24, 6.8, 28.49], [-5.12, 0.28, 28.51], [-5.11, 0.29, 25.63], [-7.24, 6.8, 25.44], [-7.24, 6.73, 22.42], [-5.13, 0.2, 22.79]], "relaxed_positions_A": [[-10.22, 8.26, 6.79], [-10.22, 3.19, 7.26], [-11.93, 1.33, 7.96], [-11.92, 7.11, 8.51], [-10.22, 5.06, 8.83], [-10.22, 0.09, 9.7], [-11.92, 2.55, 10.32], [-11.92, 6.25, 10.99], [-10.22, 4.28, 11.48], [-13.62, 1.33, 12.07], [-11.92, 8.06, 12.6], [-11.92, 3.06, 13.25], [-10.22, 5.5, 13.96], [-10.22, 0.5, 14.6], [-11.92, 7.23, 15.14], [-11.92, 4.28, 15.72], [-10.22, 2.32, 16.21], [-10.22, 6.01, 16.87], [-11.93, 8.49, 17.51], [-11.91, 3.48, 18.37], [-10.21, 1.49, 18.68], [-13.62, 7.26, 19.26], [-11.94, 5.41, 19.93], [-11.89, 0.32, 20.41], [-6.81, 8.26, 6.79], [-6.82, 3.19, 7.26], [-8.52, 1.33, 7.96], [-8.52, 7.11, 8.51], [-6.81, 5.06, 8.83], [-6.82, 0.09, 9.7], [-8.52, 2.55, 10.32], [-8.52, 6.25, 10.99], [-6.81, 4.28, 11.48], [-10.22, 1.33, 12.07], [-8.52, 8.06, 12.6], [-8.52, 3.06, 13.25], [-6.81, 5.5, 13.96], [-6.81, 0.5, 14.6], [-8.52, 7.23, 15.14], [-8.52, 4.27, 15.73], [-6.81, 2.32, 16.21], [-6.81, 5.99, 16.87], [-8.54, 8.49, 17.49], [-8.5, 3.48, 18.4], [-6.81, 1.47, 18.68], [-10.24, 7.27, 19.2], [-8.61, 5.41, 20.03], [-8.47, 0.3, 20.39], [-3.41, 8.26, 6.79], [-3.41, 3.19, 7.26], [-5.12, 1.33, 7.96], [-5.11, 7.11, 8.51], [-3.4, 5.06, 8.83], [-3.41, 0.09, 9.7], [-5.11, 2.55, 10.32], [-5.11, 6.25, 10.99], [-3.41, 4.28, 11.48], [-6.81, 1.33, 12.07], [-5.11, 8.06, 12.6], [-5.11, 3.06, 13.25], [-3.41, 5.5, 13.96], [-3.41, 0.5, 14.6], [-5.11, 7.23, 15.14], [-5.11, 4.28, 15.73], [-3.41, 2.32, 16.21], [-3.4, 5.99, 16.87], [-5.11, 8.49, 17.5], [-5.11, 3.51, 18.46], [-3.41, 1.47, 18.68], [-6.84, 7.27, 19.19], [-5.11, 5.53, 20.12], [-5.11, 0.29, 20.37], [-0.0, 8.26, 6.79], [-0.0, 3.19, 7.26], [-1.71, 1.33, 7.96], [-1.71, 7.11, 8.51], [-17.03, 5.06, 8.83], [-0.0, 0.09, 9.7], [-1.7, 2.55, 10.32], [-1.71, 6.25, 10.99], [-0.0, 4.28, 11.48], [-3.41, 1.33, 12.07], [-1.7, 8.06, 12.6], [-1.7, 3.06, 13.25], [0.0, 5.5, 13.96], [0.0, 0.5, 14.6], [-1.7, 7.23, 15.14], [-1.7, 4.27, 15.73], [-17.03, 2.32, 16.21], [-17.03, 6.01, 16.87], [-1.68, 8.49, 17.49], [-1.72, 3.49, 18.4], [-17.04, 1.49, 18.68], [-3.38, 7.26, 19.19], [-1.61, 5.42, 20.03], [-1.74, 0.29, 20.39], [-13.63, 8.26, 6.79], [-13.63, 3.19, 7.26], [-15.33, 1.33, 7.96], [-15.33, 7.11, 8.51], [-13.62, 5.06, 8.83], [-13.63, 0.09, 9.7], [-15.33, 2.55, 10.32], [-15.33, 6.25, 10.99], [-13.63, 4.28, 11.48], [-17.03, 1.33, 12.07], [-15.33, 8.06, 12.6], [-15.33, 3.06, 13.25], [-13.62, 5.5, 13.96], [-13.62, 0.5, 14.6], [-15.33, 7.23, 15.14], [-15.33, 4.28, 15.72], [-13.62, 2.32, 16.22], [-13.62, 6.03, 16.88], [-15.32, 8.49, 17.51], [-15.34, 3.48, 18.37], [-13.62, 1.48, 18.7], [-17.01, 7.27, 19.2], [-15.31, 5.41, 19.93], [-15.36, 0.32, 20.41], [-0.86, 4.67, 31.45], [-2.99, 2.49, 31.62], [-2.99, 2.5, 28.5], [-0.87, 4.67, 28.52], [-0.88, 4.68, 25.47], [-3.0, 2.51, 25.44], [-2.96, 2.42, 22.38], [-0.91, 4.59, 22.42], [-13.63, 4.67, 31.45], [-15.76, 2.49, 31.62], [-15.77, 2.5, 28.5], [-13.64, 4.67, 28.52], [-13.64, 4.68, 25.49], [-15.78, 2.51, 25.45], [-15.72, 2.54, 22.39], [-13.64, 4.59, 22.54], [-9.38, 4.67, 31.45], [-11.5, 2.49, 31.62], [-11.51, 2.5, 28.5], [-9.38, 4.67, 28.52], [-9.37, 4.68, 25.47], [-11.49, 2.51, 25.45], [-11.55, 2.54, 22.39], [-9.33, 4.59, 22.42], [-5.12, 4.67, 31.45], [-7.25, 2.49, 31.62], [-7.25, 2.5, 28.5], [-5.13, 4.67, 28.52], [-5.12, 4.69, 25.49], [-7.24, 2.51, 25.44], [-7.28, 2.43, 22.38], [-5.12, 4.59, 22.45], [-0.86, 0.32, 31.45], [-2.99, 6.84, 31.62], [-2.99, 6.84, 28.5], [-0.87, 0.32, 28.52], [-0.88, 0.34, 25.54], [-3.01, 6.84, 25.5], [-2.96, 6.82, 22.47], [-0.85, 0.31, 22.68], [-13.63, 0.32, 31.45], [-15.76, 6.84, 31.62], [-15.77, 6.84, 28.5], [-13.64, 0.32, 28.52], [-13.64, 0.34, 25.5], [-15.78, 6.84, 25.52], [-15.73, 6.8, 22.5], [-13.64, 0.27, 22.57], [-9.38, 0.32, 31.45], [-11.5, 6.84, 31.62], [-11.51, 6.84, 28.5], [-9.38, 0.32, 28.52], [-9.37, 0.34, 25.54], [-11.49, 6.84, 25.52], [-11.54, 6.8, 22.5], [-9.39, 0.31, 22.68], [-5.12, 0.32, 31.45], [-7.25, 6.84, 31.62], [-7.25, 6.84, 28.5], [-5.13, 0.32, 28.52], [-5.12, 0.34, 25.57], [-7.24, 6.84, 25.51], [-7.28, 6.82, 22.47], [-5.12, 0.31, 22.76]], "largest_force_eV_per_A": 0.062}, "notes_on_the_results": {"warnings": ["TaAs₂ has few states at its Fermi level, which its faces, strain or doping can therefore move, and it's calculated without spin–orbit coupling. On this k-mesh its slab shows a gap of 0.16 eV, within which that level is unsure, and the standard errors allow half of it."]}, "run_times": ["structure search with the learned potential PET-MAD and D3 (184 atoms): 258 s on 16 vCPUs (AMD EPYC).", "r²SCAN+rVV10 relaxation of a slab in our DFT code, 3 runs (64 to 184 atoms): 117 to 1,035 s each on 16 vCPUs (AMD EPYC, Intel Xeon).", "r²SCAN+rVV10 single point of a slab in our DFT code (184 atoms): 242 s on 60 vCPUs (AMD EPYC).", "r²SCAN+rVV10 single point of a slab in our DFT code, 2 runs (64 to 120 atoms): 46 to 228 s each on 16 vCPUs (AMD EPYC)."]}